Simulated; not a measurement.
{"step": "AlI3* → AlI2* + I*", "covered_by": "Cl*, 12 in the cell, or 8.2 a nm²", "face": "θ-CuAl₂(001)", "about": "Part of a network of reactions for the thermal atomic layer deposition of CuAl2 on itself. The slab was cut from the crystal at rev-vdW-DF2's lattice (a = 6.044, c = 4.870 Å), and is 7.1 Å thick, with its lowest 55% of atoms held and Al outermost. In rev-vdW-DF2 it had the lowest surface energy of 29 endings of 9 low-index faces that aren't polar, each in its smallest cell, at chemical potentials midway between those of the film's equilibria with its two neighbouring solids. In rev-vdW-DF2's tests of this slab with Cl, CO and an adatom, a finer k-mesh than the energies' moved an energy of adsorption by up to 0.07 eV (5.8%), a wider cell (where the site was the same) by 0.02 eV (1.8%), and more held layers by 0.10 eV (8.0%), where the percentages are of those energies' mean size. The film is taken to be this form of the crystal, though it may grow in another, or be amorphous.", "method": "Plane-wave PAW DFT in our DFT code. rev-vdW-DF2 made the structures and vibrations, from starts that learned potentials proposed, and r²SCAN+rVV10, optB88-vdW and RPBE are single points on those structures. optB88-vdW is close kin to rev-vdW-DF2, so their agreement shows little. RPBE has no dispersion, so it binds large fragments too weakly, to the slab and to each other. A star marks what is adsorbed. Energies are electronic, with no zero-point energy unless they say so. PET-MAD ran with D3 dispersion. The slab is Al64Cu24, with its lowest 48 atoms held, in a cell of 1.46 nm² by 27.5 Å, with a dipole correction. Its k-mesh is 3×3 for structures and 3×3 for energies, which are extrapolated from a Gaussian smearing of 0.2 eV. Each energy had a search for lower electronic states. rev-vdW-DF2's also tested for a magnet, and the other methods have spin only where it found one. In a bond or a structure the slab's atoms are marked (s) and the layer's (l), and z is from the slab's highest atom under the layer alone. Atoms count as bonded within 1.22 times the sum of their covalent radii plus 0.1 Å, and hollows of different stacking aren't told apart. Wavenumbers are with the slab held still, so by the reduced mass the stretch of a bond to one of its atoms is too low, by up to about half where that atom is much the lighter. The layer is held still too, so the stretch of a heavy atom's bond to one of its light atoms can be several times too low. The layer's copies are spectators, and whatever the equation names is added to them. Every structure has that same count, which stay whole on the slab but are arranged anew, and its energy is taken against the layer alone, as its own search arranged it, which needn't be the lowest way. What is added can squeeze the spectators into the rest of a small cell, which can cost more than on a wide face at this coverage. Only a metal atom that is added, bare or in a complex, may bond to spectators, and not if one of its ligands is their like. Any other bond to one counts as another species, and so as another step. Whether such a layer would form, or last at a process's temperature, isn't tested here. Each reactant and product is at its lowest found, in a cell of its own with the whole layer. But AlI3* was sought by landing the free molecule, so a lower form may lie behind a barrier. A path may pass through such a form, and the values still count from the given one.", "the_layer_alone_in_rev-vdW-DF2": {"copies_by_their_bonds": {"Cl to 2 Al": 8, "Cl to 1 Al": 4}, "it_rebuilds_the_face": "It moves atoms of the slab by up to about 0.8 Å."}, "search": "The learned potential PET-MAD began 18 scans and 40 guesses with the bonds half made, tried tops in 80 further arrangements of the spectators, and refined the lowest. DFT tried 3 of its lowest paths, and a lower one may exist. Moves between sites, of the spectators too, are taken to be faster than the step.", "known_errors": ["Against 15 barriers of small molecules on Ru, Rh, Ir and NiAl, derived from measurements (three are those of functionals that match molecular beams, one of them RPBE), the mean absolute error was 0.41 eV (46% of the mean size) in rev-vdW-DF2, 0.50 (55%) in r²SCAN+rVV10, 0.35 (39%) in optB88-vdW and 0.16 (18%) in RPBE. On average rev-vdW-DF2 put the 7 from the gas 0.56 eV (77%) too low, the 5 splittings on the surface 0.29 eV (31%) too low and the 3 recombinations 0.28 eV (22%) too high. In rev-vdW-DF2, 29 differences between them of over 0.2 eV (0.87 on average) were 58% off, and 86% had the right sign. So rev-vdW-DF2 missed our pass mark (0.2 eV and 25%, with differences under 50% off and 85% right in sign). RPBE met it. Trends between faces are barely tested. No measured case had a halogen, a precursor or a large ligand, or was on Mo or a silicide.", "In all 26 whole reactions that were checked against tabulated enthalpies (of metal halides, carbonyls and RuO₄), all four methods put the way from the gaseous precursor to the film too far uphill, by a mean 1.6 to 1.9 eV a molecule (47% to 57% of the mean size). Their spread doesn't show this error, and how it's shared among the steps is unknown.", "That check is of clean faces. Among spectators only two values were checked, water's binding among O on Ru and CO's barrier to burning among O on Rh (with 0.44 of a layer, against the measured 0.5), and the mean absolute error was 0.18 eV (20% of the mean size) in rev-vdW-DF2, 0.33 (37%) in r²SCAN+rVV10, 0.18 (21%) in optB88-vdW and 0.27 (30%) in RPBE. These are too few for a pass.", "A lower arrangement may exist. A fragment that is no step's reactant has seldom had such a start.", "Of 161 random states and tops on covered faces, a search twice as long from another seed found one lower by over 0.1 eV for 29 (18%), by 1.12 eV at most, and only a higher one for 25. It found one for 1 of the 2 that had none.", "In 14 random cases with no spin in the narrower cells, VASP's r²SCAN+rVV10 gave the saddles' heights over their two ends within 0.008 eV of this program's on average (1.0% of their mean size), and 0.04 eV at worst."], "outcome": "The top is a saddle that was converged on DFT's forces, with a negative curvature along its mode. DFT relaxations from its two sides gave the structures before and after it. Those could stop at 0.05 eV/Å, so either may be a shelf and no true minimum.", "top_above_the_reactants_eV": {"covered": {"rev-vdW-DF2": 0.92, "r²SCAN+rVV10": 1.06, "optB88-vdW": 0.98, "RPBE": 1.01, "range": "0.14 eV, 14% of their mean size (0.14 eV without RPBE)"}, "clean": {"rev-vdW-DF2": 0.1, "r²SCAN+rVV10": 0.19, "optB88-vdW": 0.13, "RPBE": 0.25}}, "top_above_the_free_molecule_eV": {"covered": {"rev-vdW-DF2": -0.11, "r²SCAN+rVV10": 0.09, "optB88-vdW": -0.29, "RPBE": 1.36, "range": "1.65 eV, 357% of their mean size (0.38 eV without RPBE)", "signs": "differ"}, "clean": {"rev-vdW-DF2": -2.08, "r²SCAN+rVV10": -1.95, "optB88-vdW": -2.14, "RPBE": -1.04}}, "rise_of_the_top_from_the_clean_face_eV": {"rev-vdW-DF2": 1.97, "r²SCAN+rVV10": 2.03, "optB88-vdW": 1.85, "RPBE": 2.4, "range": "0.55 eV, 27% of their mean size (0.18 eV without RPBE)", "signs": "agree"}, "rates": {"about": "By transition-state theory, at kT/h over the highest in free energy of the top and the two sides, with no tunnelling, diffusion or count of equivalent paths. Where two fragments meet, a constant is per site, and is to be multiplied by both coverages. The adsorbate's atoms vibrate harmonically on a rigid slab, with imaginary modes and those under 50 cm⁻¹ raised to that, which understates the entropy of what is loosely bound. They leave out the layer's own vibrations and the entropy of its arrangements. The products apart have no energy here, so no rise to them is counted.", "°C": [200, 300, 400], "forward": {"rev-vdW-DF2_zero_point_change_to_the_top_eV": -0.01, "rev-vdW-DF2_prefactor_over_the_top_at_300_°C_per_s": "4.5e+12", "log10_rate_constant_per_s": {"rev-vdW-DF2": [3.0, 4.7, 5.9], "r²SCAN+rVV10": [1.5, 3.5, 4.9], "optB88-vdW": [2.3, 4.2, 5.4], "RPBE": [2.1, 3.9, 5.3], "range": [1.5, 1.2, 1.0], "range_without_RPBE": [1.5, 1.2, 1.0]}}, "from_the_gas": {"about": "Of an ideal gas that is trapped at every collision, and then either leaves or takes this step, on 15 sites a nm². It assumes a free way to where the path begins, which may be a ready hole in the layer, so the real chance may be orders of magnitude lower.", "collisions_per_site_and_s_at_10_Pa": [4000.0, 3600.0, 3400.0], "log10_chance_per_collision_if_the_way_in_is_free": {"rev-vdW-DF2": [-4.3, -4.3, -4.3], "r²SCAN+rVV10": [-6.4, -6.1, -5.8], "optB88-vdW": [-2.4, -2.8, -3.0], "RPBE": [-20.0, -17.3, -15.3], "range": [17.6, 14.5, 12.3], "range_without_RPBE": [4.0, 3.3, 2.8]}}}, "in_rev-vdW-DF2": {"apart": {"AlI3*": "I to 1 Al; Al to a spectator's Cl", "I*": "I to 1 Al"}, "along_the_path": {"before": {"eV_against_the_top_on_the_structures_mesh": -0.9, "parting_Al1–I4_Å": 2.63, "bonded": "I to 1 Al; Al to a spectator's Cl"}, "top": {"eV_against_the_top_on_the_structures_mesh": 0.0, "parting_Al1–I4_Å": 3.18, "bonded": "I to 1 Al; Al to a spectator's Cl (×2)"}, "after": {"eV_against_the_top_on_the_structures_mesh": -0.75, "parting_Al1–I4_Å": 4.89, "bonded": "I to 1 Al; Al to a spectator's Cl (×2)"}}, "at_the_top": {"bonds_to_the_slab_Å": {"I4–Al(s)": [2.71]}, "own_bonds_Å": {"Al1–I2": 2.49, "Al1–I3": 2.49, "Al1–I4": 3.18}, "bader_charge_e": 0.19, "bader_charges_e": {"Al1": 2.09, "I2": -0.63, "I3": -0.66, "I4": -0.62}, "work_function_eV": {"the_layer_alone": 5.41, "with_it": 5.52}, "wavenumbers_cm-1": "105i 20 25 30 46 56 62 77 103 116 338 407", "to_the_nearest_spectators_Å": ["Al1–Cl(l) 2.26", "Al1–Cl(l) 2.81", "I2–Cl(l) 3.56"], "structure_Å": "Al1 0.00 0.00 3.50; I2 -2.10 0.99 4.41; I3 1.70 -0.46 5.26; I4 -1.47 -2.65 2.54; Al(s) -1.52 -2.57 -0.17; Cl(l) 1.27 -0.62 1.74; Cl(l) 0.40 2.39 2.09; Cl(l) -3.53 1.00 1.15"}}, "notes": ["AlI3* is bound differently on the clean face (Al to 1 Al; I to 1 Al (×2)), so the two faces' values are of unlike states.", "The clean face's top is no saddle.", "The two faces' tops are bound in unlike ways, so their difference includes a change of path.", "In RPBE the reactant lies above the free molecule at this structure, so barriers and rates from that state mean little there."], "doubts": ["The barrier to getting through the layer from the gas has no estimate here, and may be what limits this step.", "Some of these results are doubtful; see the notes after them."], "notes_on_the_results": {"doubts": ["AlI3*, with the layer, moves an atom of the slab by about 0.99 Å, so it doesn't simply lie on the face as that was cut.", "In rev-vdW-DF2 1 of 5 starts of AlI3* on the clean face didn't stay as they were. The lowest of those became AlI2* + I*, 0.08 eV above the given state, which may be short-lived.", "I*, with the layer, moves an atom of the slab by about 1.0 Å, so it doesn't simply lie on the face as that was cut.", "The top, with the layer, moves an atom of the slab by about 1.05 Å, so it doesn't simply lie on the face as that was cut."]}, "run_times": ["a search for a fragment's layers with the learned potential PET-MAD (108 atoms): 1,717 s on 16 vCPUs (AMD EPYC).", "anneals by molecular dynamics, and relaxations with a learned potential, and not DFT (100 atoms): 121 s on one shared H100.", "relaxations with a learned potential, and not DFT (100 atoms): 1 s on one shared H100.", "rev-vdW-DF2 relaxation of a slab in our DFT code, 5 runs (100 atoms): 137 to 292 s each on 16 vCPUs (AMD EPYC).", "rev-vdW-DF2 single point on a slab in our DFT code, with a search for lower electronic states, 4 runs (100 to 104 atoms): 59 to 603 s each on 16 vCPUs (AMD EPYC, Intel Xeon).", "a search for a fragment's poses with the learned potential PET-MAD (92 atoms): 682 s on 16 vCPUs (AMD EPYC).", "a search for a step's saddles with the learned potential PET-MAD, 2 runs (92 to 104 atoms): 537 to 1,321 s each on 16 vCPUs (AMD EPYC, Intel Xeon).", "a search for a fragment's poses among spectators with the learned potential PET-MAD (104 atoms): 1,235 s on 16 vCPUs (Intel Xeon).", "rev-vdW-DF2 search for a saddle and its ends in our DFT code, with the learned potential PET-MAD choosing the steps (104 atoms): 1,443 s on 16 vCPUs (AMD EPYC).", "r²SCAN+rVV10 single point on a slab in our DFT code, with a search for lower electronic states, 2 runs (100 to 104 atoms): 161 to 346 s each on 16 vCPUs (AMD EPYC, Intel Xeon).", "optB88-vdW single point on a slab in our DFT code, with a search for lower electronic states, 2 runs (100 to 104 atoms): 51 to 77 s each on 16 vCPUs (AMD EPYC, Intel Xeon).", "RPBE single point on a slab in our DFT code, with a search for lower electronic states, 2 runs (100 to 104 atoms): 47 to 116 s each on 16 vCPUs (AMD EPYC, Intel Xeon).", "rev-vdW-DF2 force constants of an adsorbate by finite differences in our DFT code (104 atoms): 1,248 s on 16 vCPUs (Intel Xeon)."]}